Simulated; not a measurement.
{"formula": "Cs4Zn2PbSn", "space_group": "Amm2", "property": "relaxed structure and formation energy", "method": {"name": "r²SCAN", "program": "dft", "known_error": "On alloys and other crystals with few anions or none in our tests, it missed measured formation enthalpies by 0.05 eV per atom and volumes by 1.5% on average. Its competing phases and elements may have used any of our builds. Put on one zero, their energies agreed within 0.13 meV per atom in nine of ten, but about one magnetic run in fifty ended in another state."}, "notes": ["A learned potential took the relaxation's first steps, and DFT finished it. No distortion of lower symmetry was looked for, except any that an order of spins or orbitals brings, so the crystal may be unstable against one.", "The values with spin–orbit coupling rest on a further run, with no atom moved. All the others leave it out.", "The hull is built from a list of measured and predicted phases of these elements, in the same method. Most of those were relaxed by a learned potential and then loosely by DFT, which in a few left the potential's cell as it was.", "Without spin–orbit coupling, which lowers free atoms of Tl, Pb, Bi and Po, the cohesive energy is too high.", "A label such as Cs1 counts that element's sites, in the structure's order.", "The formation energy is relative to bcc Cs, hcp Zn, fcc Pb and grey Sn.", "Our list of phases has no other structure of this formula, so none was compared."], "caution": "Some of these results are doubtful; see the notes after them.", "structure": {"cell": {"a": 7.12, "b": 12.13, "c": 8.283}, "sites": [["Cs", "4d", 0, 0.1638, 0], ["Cs", "4e", 0.5, 0.1653, 0.3258], ["Zn", "4c", 0.2528, 0, 0.6663], ["Pb", "2a", 0, 0, 0.4325], ["Sn", "2b", 0.5, 0, 0.8948]], "relaxed_in": "r²SCAN", "before_relaxation": {"source": "a calculated one from the Open Quantum Materials Database", "space_group": "Amm2", "cell": {"a": 7.171, "b": 12.15, "c": 8.366}, "sites": [["Cs", "4d", 0, 0.1655, 0], ["Cs", "4e", 0.5, 0.1667, 0.3236], ["Zn", "4c", 0.2526, 0, 0.6648], ["Pb", "2a", 0, 0, 0.426], ["Sn", "2b", 0.5, 0, 0.8978]]}}, "values": {"formation_energy_eV_per_atom": -0.243, "energy_above_hull_meV_per_atom": 0, "cohesive_energy_eV_per_atom": 1.71, "band_gap_eV": 0.86, "gap_is_direct": true, "least_direct_gap_eV": 0.86, "density_g_per_cm3": 4.59, "volume_Å3_per_atom": 44.71, "magnetic_order": "none", "formation_energy_with_spin_orbit_eV_per_atom": -0.248, "band_gap_with_spin_orbit_eV": 0.87, "least_direct_gap_with_spin_orbit_eV": 0.87, "dimensions_of_bonding": 3, "is_polar": true, "nearest_neighbours_Å": {"Zn–Sn": 2.58, "Zn–Pb": 2.64, "Cs–Zn": 3.85}, "neighbours": {"Cs1": "2 Zn at 3.85 Å, 7 Cs at 3.97 to 4.64 Å, 2 Pb at 4.10 and 4.12 Å and 2 Sn at 4.17 Å", "Cs2": "2 Zn at 3.88 Å, 7 Cs at 4.01 to 4.62 Å, 2 Sn at 4.09 and 4.10 Å and 2 Pb at 4.18 Å [2 more Zn at 4.62 Å]", "Zn": "1 Sn at 2.58 Å, 1 Pb at 2.64 Å (Sn–Zn–Pb 180°), 2 Zn at 3.52 and 3.60 Å and 4 Cs (2 at 3.85 and 2 at 3.88 Å)", "Pb": "2 Zn at 2.64 Å (86° apart) and 8 Cs (2 at 4.10, 2 at 4.12 and 4 at 4.18 Å)", "Sn": "2 Zn at 2.58 Å (86° apart) and 8 Cs (2 at 4.09, 2 at 4.10 and 4 at 4.17 Å)"}, "lowest_mixture_of_other_formulas": [{"formula": "Cs2ZnPb", "space_group": "Cmcm", "share_of_atoms": 0.5, "formation_energy_eV_per_atom": -0.229, "structure_is_from": "OQMD"}, {"formula": "Cs2ZnSn", "space_group": "Cmcm", "share_of_atoms": 0.5, "formation_energy_eV_per_atom": -0.258, "structure_is_from": "OQMD"}], "energy_above_that_mixture_meV_per_atom": 0}, "notes_on_the_results": {"notes": ["No moments survive from a start with parallel spins.", "The band gap is direct, at Γ.", "Spin–orbit coupling narrows the gap in r²SCAN little, if at all. In our tests on such compounds of Pb, Bi or Po, that gap was typically 20 to 30% narrower than HSE06's, which may itself be too wide."]}, "run_times": {"relaxation_and_ground_state": ["The learned potential PET-MAD, first guess at the structure, which DFT may not use (8 atoms): 12 s on 4 vCPUs (AMD EPYC).", "r²SCAN single point, 3 runs (8 atoms): from 18 s (36 k-points) to 39 s (36 k-points, spin-polarised) on 4 vCPUs (Intel Xeon), summing to 91 s.", "r²SCAN relaxation (8 atoms, 48 k-points, 6 steps): 45 s on 4 vCPUs (Intel Xeon).", "r²SCAN relaxation (8 atoms, 120 k-points, 2 steps): 7 s on 16 vCPUs (Intel Xeon).", "r²SCAN single point with band energies (8 atoms, 72 k-points, bands at 84 k-points): 21 s on 16 vCPUs (Intel Xeon).", "r²SCAN single point with band energies (8 atoms, 72 k-points, bands at 4 k-points): 25 s on 4 vCPUs (Intel Xeon).", "r²SCAN+SOC single point with band energies (8 atoms, 36 k-points, bands at 11 k-points): 8 s on 16 vCPUs (AMD EPYC).", "Together these used 21 vCPU-minutes."]}}